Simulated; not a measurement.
{"formula": "PuI4", "space_group": "P-1", "property": "orbital make-up of the electronic states", "method": {"name": "r²SCAN+rVV10, with Löwdin's projections of the states", "program": "our DFT code", "known_error": "In our tests on 61 crystals, our DFT code and VASP agreed within 0.05 eV on a centre and 1 point on a share nine times in ten, but another choice of orbitals often changes a share by 10 to 60% of itself, and typically moves a centre by 0.1 eV, or by 0.3 for an early metal's d and 0.7 for a metal's p."}, "notes": ["Our DFT code projects the states on free atoms' orbitals, made orthogonal by Löwdin's method, and our own script averages over energy, so counts and shares are approximate.", "A shell's centre is the mean energy of the middle 80% of its filled states, over all its element's atoms, and its marks are the means around their 10% and 90% points. Its count includes its share of the bonds, so a formally empty shell has one too.", "Energies are from the valence-band top, and states are counted down to −12 eV, or −17 for Pu 6d and I 5p. A shell may have gaps between its marks, so its centre is a mean and needn't be a level. Weight in a distant band can pull a mark far out, and the centre too.", "In reality the 5f states of Pu are much changed by spin–orbit coupling and by correlation, which are left out, so their figures are only a rough guide.", "The shares of the highest filled and the lowest empty state are means over any states that are degenerate with them. Those within 0.3 eV can differ, since a flatter band nearby can outweigh that state.", "The rest of the states lies in shells that aren't named, such as most elements' outer s, or in no orbital, as between the atoms. Most metals' empty p shells aren't projected on, so their neighbours' counts and shares take in part of that weight.", "The d shell of Pu is wide enough to take in part of the neighbours' states, so its weight in the filled states can be too high.", "These states are calculated without spin–orbit coupling, which would split I 5p.", "The remaining notes are on the crystal's structure and ground state.", "A partly filled 5f shell has several states in r²SCAN, and a calculation can end in one that is up to 0.1 eV per atom above the lowest, with another gap and another ranking of the magnetic orders. An order of the 5f electrons can distort a crystal far more here than it really does: in our tests it strained a cubic one by 3.5%.", "r²SCAN puts the filled 5f levels of plutonium too high and the empty ones too low, so the real gap may be much wider than r²SCAN's, as it was by 1.5 to 2 eV in our tests of three dioxides.", "r²SCAN+rVV10 can choose the wrong magnetic order, or give one to a crystal that really has none."], "caution": "The crystal's structure or ground state is in some doubt; see the notes after the results.", "values": {"filled_shells": {"Pu 6d": {"electrons_per_atom": 2.3, "centre_eV": null, "lower_mark_eV": null, "upper_mark_eV": -0.9}, "Pu 5f": {"electrons_per_atom": 5.1, "centre_eV": -1.45, "lower_mark_eV": -2.2, "upper_mark_eV": -0.4}, "I 5p": {"electrons_per_atom": 5.1, "centre_eV": -1.64, "lower_mark_eV": -3.1, "upper_mark_eV": -0.4}}, "shares_within_0.3_eV_of_the_valence_band_top_percent": {"I 5p": 80, "Pu 5f": 17, "Pu 6d": 2, "the rest": 1}, "shares_within_0.3_eV_of_the_conduction_band_bottom_percent": {"Pu 5f": 74, "I 5p": 23, "Pu 6d": 1, "the rest": 1}, "shares_of_the_highest_filled_state_percent": {"I 5p": 78, "Pu 5f": 20, "Pu 6d": 1, "the rest": 1}, "shares_of_the_lowest_empty_state_percent": {"Pu 5f": 76, "I 5p": 23, "Pu 6d": 1, "the rest": 1}}, "structure": {"cell": {"a": 7.377, "b": 7.439, "c": 7.882, "alpha": 80.13, "beta": 77.03, "gamma": 84.12}, "sites": [["Pu", "2i", 0.2014, 0.0447, 0.1943], ["I", "2i", 0.0938, 0.7404, 0.0252], ["I", "2i", 0.1346, 0.7765, 0.5418], ["I", "2i", 0.3797, 0.3292, 0.2954], ["I", "2i", 0.4224, 0.177, 0.8085]], "relaxed_in": "r²SCAN+rVV10", "starting_structure": "a calculated one, made by putting other elements into a structure from the Materials Project or the Crystallography Open Database and relaxing it with the learned potential PET-OMat"}, "ground_state": {"method": "r²SCAN+rVV10", "program": "our DFT code", "energy_above_hull_meV_per_atom": 75, "magnetic_order": "antiferromagnetic"}, "notes_on_the_results": {"notes": ["Part of Pu 6d lies far down, among the s bands, which pull its lower mark down to −11.8 eV, and can pull its centre too, which comes out at −3.81 eV, so neither is given as a value.", "The remaining notes are on the crystal's structure and ground state.", "The crystal's relaxation began in space group C2/m with 10 atoms in the primitive cell, and didn't keep that symmetry.", "Another structure of this formula, one built by analogy with a form of ThI₄, in space group P2_1/c, lies 21 meV per atom below the crystal.", "The ground state's moments on plutonium are the spins alone, without the orbital moments that spin–orbit coupling brings. The real moments on plutonium, and their order, may be quite different, or they may vanish.", "The ground state's band edges weren't searched for again with spin–orbit coupling, so its gap with that may be too wide."]}, "run_times": {"this_property": ["Our DFT code, r²SCAN+rVV10 single point with density of states (20 atoms, 48 k-points, 256-point k-mesh for the density of states, spin-polarised): 17 min on 16 vCPUs (Intel Xeon)."]}}